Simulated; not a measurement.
{"formula": "Co3O4", "space_group": "Fd-3m", "property": "a calculation that gave no result", "of": {"calculation": "a slab", "settings": {"faces": 3, "most_electrons": 3000, "hybrid_electrons": 1650, "states": true, "thickness": 12, "hybrid": true}, "face": "(3 1 1)", "cut": "1 of 2"}, "method": {"name": "a slab, for the crystal as relaxed in r²SCAN+U (U = 2.3 eV on Co)", "program": "dft"}, "notes": ["The remaining notes are on the crystal's structure and ground state.", "In our tests on oxides, the gap in r²SCAN with a U missed measured ones by 0.5 eV on average, and was about as often too wide as too narrow.", "r²SCAN+U can choose the wrong magnetic order, or give one to a crystal that really has none."], "structure": {"origin_choice": 2, "cell": {"a": 8.085}, "sites": [["Co", "8a", 0.125, 0.125, 0.125], ["Co", "16d", 0.5, 0.5, 0.5], ["O", "32e", 0.2639, 0.2639, 0.2639]], "relaxed_in": "r²SCAN+U (U = 2.3 eV on Co)", "starting_structure": "a measured one from the Crystallography Open Database"}, "ground_state": {"method": "r²SCAN+U", "program": "dft", "energy_above_hull_meV_per_atom": 0, "magnetic_order": "antiferromagnetic"}, "notes_on_the_results": {"notes": ["The slab of (3 1 1) gave no values. A run needed more time or memory than it was given."]}, "run_times": {"this_calculation": ["The learned potential PET-OMat, first guess at the structure, which DFT may not use (28 atoms): 16 s on 4 vCPUs (Intel Xeon).", "The learned potential PET-OMat, screening and relaxations of candidate slabs, 4 runs: from 90 s (at most 96 atoms, 1 face) to 5.6 min (at most 186 atoms, 2 faces) on 16 vCPUs (AMD EPYC), summing to 13 min.", "r²SCAN+U single point, 3 runs (spin-polarised): from 24 s (28 atoms, 80 k-points) to 15 min (140 atoms, 8 k-points, cell with vacuum) on 16 vCPUs (AMD EPYC), summing to 20 min.", "r²SCAN+U single point (28 atoms, 48 k-points, spin-polarised): 53 s on 4 vCPUs (AMD EPYC).", "r²SCAN+U single point (140 atoms, 50 k-points, spin-polarised, cell with vacuum): 64 min on 32 vCPUs (Intel Xeon).", "r²SCAN+U single point, with its SCF unconverged, 2 runs (84 atoms, 16 k-points, spin-polarised, cell with vacuum): 96 min to 2.4 h each on 16 vCPUs (AMD EPYC).", "r²SCAN+U single point, with its SCF unconverged, 2 runs (140 atoms, 12 k-points, spin-polarised, cell with vacuum): 1.7 to 3.5 h each on 32 vCPUs (AMD EPYC).", "r²SCAN+U single point, out of memory (84 atoms, 16 k-points, spin-polarised, cell with vacuum): 10 s on 16 vCPUs (AMD EPYC).", "r²SCAN+U single point, out of memory, 2 runs (140 atoms, spin-polarised, cell with vacuum): 14 s (12 k-points) and 2.0 min (60 k-points) on 32 vCPUs.", "r²SCAN+U single point, 3 runs (spin-polarised): from 35 s (28 atoms, 135 k-points) to 52 min (140 atoms, 16 k-points, cell with vacuum) on 16 vCPUs (AMD EPYC), summing to 61 min.", "r²SCAN+U relaxation in a fixed cell, 2 runs (spin-polarised): 67 s (28 atoms, 48 k-points, 5 steps) and 27 min (84 atoms, 6 k-points, cell with vacuum, 28 steps) on 16 vCPUs (AMD EPYC).", "r²SCAN+U single point with band energies (28 atoms, 32 k-points, bands at 1 k-point, spin-polarised): 22 s on 4 vCPUs (AMD EPYC).", "HSE06 single point with band energies (28 atoms, 32 k-points, bands at 1 k-point, spin-polarised): 76 s on 16 vCPUs (AMD EPYC).", "Together these used 296 vCPU-hours."]}}